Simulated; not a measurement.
{"formula": "CrFeB", "space_group": "Ima2", "property": "magnetocrystalline anisotropy and orbital moments", "method": {"name": "r²SCAN with spin–orbit coupling, in the projected form, by second variation, summed by tetrahedra, without the spins' canting", "program": "dft", "known_error": "On 20 ferromagnetic metals in our tests, given their measured structures and orders, it had the measured easy direction for 16 and the anisotropy constant within a factor of two for 10, but another order can reverse its sign. r²SCAN has no unique form for spins that can tilt. On 60 random magnets with small cells, in the DFT code but with smearing, older PAW data and coarser k-meshes, the spin–orbit part in its multicollinear form, which we trust less, differed from the projected form's by a median of 21%, and had the other sign for 6."}, "notes": ["The anisotropy is for 0 K, and includes the dipolar energy. We haven't tested the orbital moments against measurements.", "The remaining notes are on the crystal's structure and ground state.", "r²SCAN puts the magnetic metals Cr, Fe and Co too low in energy beside many of their compounds, so one that has been made can seem unstable, most of all where that element is among its competing phases.", "r²SCAN can give a metal moments that are too large, or that the real one lacks, and can choose the wrong order."], "caution": "The crystal's structure or ground state is in some doubt; see the notes after the results.", "structure": {"cell": {"a": 4.206, "b": 5.119, "c": 5.108}, "sites": [["Cr", "4b", 0.25, 0.161, 0], ["Fe", "4b", 0.25, 0.6678, 0.1823], ["B", "4a", 0, 0, 0.3486]], "relaxed_in": "r²SCAN", "starting_structure": "a calculated one from the Open Quantum Materials Database"}, "values": {"anisotropy_constant_MJ_per_m3": 0.33, "anisotropy_energy_meV_per_magnetic_atom": 0.029, "easy_axis": "b", "hard_axis": "a", "direction_is_clear_of_the_k_point_error": true, "orbital_moments_μB": {"spins along b": {"Cr": -0.003, "Fe": 0.034}, "spins along c": {"Cr": -0.001, "Fe": 0.036}}}, "ground_state": {"method": "r²SCAN", "program": "dft", "energy_above_hull_meV_per_atom": 114, "magnetic_order": "antiferromagnetic"}, "notes_on_the_results": {"notes": ["In the calculated order, spins are opposed in all of the Cr–Fe pairs at 2.34 Å and in all at 2.46 Å. The real crystal's pattern can be another.", "Spin–orbit coupling is added to the collinear state by second variation. In r²SCAN the spin moments within atomic spheres are Cr ±1.49, Fe ±1.70 μB. The magnetic atoms are taken to be those of Cr and Fe.", "The easiest direction is b. Spins along c cost 0.0285 meV per magnetic atom more, and along a, the hardest, 0.0348. The barrier between the first two is K = 0.332 MJ/m³, to within about 0.070 from the k-points and how they are summed.", "In meV per magnetic atom, the energy along c less that along b is made of +0.0227 from spin–orbit coupling in second variation with smearing, −0.0036 from removing the smearing and +0.0094 from the dipolar fields between the atoms (without a sample's shape). Half the change in each element's spin–orbit energy is Cr +0.0035, Fe +0.0187, B +0.0000. That splits what two elements cause together equally between them, and would add up to the first part if second order were exact.", "Orbital moments are means over a site's atoms, projected on orthogonalised (Löwdin) atomic orbitals, in second variation, and positive where parallel to the atom's spin.", "The dipolar part is summed over the spin density of the run without spin–orbit coupling. It leaves out each atom's field on itself, taking an atom to be all the points that lie nearest to it. With touching spheres as the atoms, it would be +0.0091 meV per magnetic atom, in place of +0.0094.", "In its projected form, r²SCAN sees the spin density only along the direction that is being tested, so a tilt of the spins away from that direction has no exchange field. Symmetry lets the spins cant when they lie along some of these directions. The projected form leaves out the energy of that canting, which can exceed the whole anisotropy, and reverse its sign.", "The finest k-mesh has 19,683 points. The directions' energies are summed on it by tetrahedra, which have no smearing but converge more slowly with the k-mesh. The density, the spin and orbital moments and the elements' shares have a Gaussian smearing of 0.1 eV. The PAW data and the cutoff, of 561 eV, are the defaults of the DFT code.", "The remaining notes are on the crystal's structure and ground state.", "Learned potentials relaxed some other structures of this formula and put them higher, and DFT didn't calculate them, so one may still be lower."]}, "run_times": {"this_property": ["r²SCAN single point (6 atoms, 9×9×9 k-mesh, spin-polarised): 66 s on 4 vCPUs (Intel Xeon).", "NumPy and SciPy, dipolar sum over the spin density: 5 s on 4 vCPUs (Intel Xeon).", "r²SCAN single point with force-theorem magnetic anisotropy, continued from the converged state, 2 runs (6 atoms, 9×9×9 k-mesh, spin-polarised): 12 min (18×18×18 k-mesh for the non-self-consistent bands) and 29 min (27×27×27 k-mesh for the non-self-consistent bands) on 4 vCPUs (Intel Xeon).", "Together these used 2.8 vCPU-hours."]}}